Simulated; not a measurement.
{"formula": "LiH", "space_group": "Fm-3m", "property": "the elastic constants, and the bulk, shear and Young's moduli, in a hybrid", "method": {"name": "small strains in a hybrid, starting from the crystal as relaxed in PBE0", "program": "dft", "run_in": "PBE0", "as_run": ["The DFT code strained the relaxed crystal in PBE0. Its stresses are corrected for a coarse k-mesh by runs of r²SCAN."], "in_general": "The crystal is strained slightly along each independent direction, in the hybrid that relaxed it and its own magnetic order. Each cell's atoms are relaxed on a coarse k-mesh, and r²SCAN's change of stress on a fine one corrects for that, except in a magnetic or correlated insulator, or where a strain nearly closes r²SCAN's gap. The moduli are Hill's means at 0 K. The DFT code relaxes the crystal and each strained cell's atoms, and gives the stresses. Our own scripts combine them and fit the constants."}, "notes": ["The DFT code strained the relaxed crystal in PBE0. Its stresses are corrected for a coarse k-mesh by runs of r²SCAN."], "values": {"bulk_modulus_in_GPa": 37, "shear_modulus_in_GPa": 45, "Young's_modulus_in_GPa": 96}, "structure": {"cell": {"a": 3.991}, "sites": [["Li", "4a", 0, 0, 0], ["H", "4b", 0.5, 0.5, 0.5]], "relaxed_in": "PBE0", "starting_structure": "a measured one, of the deuterated compound, from the Crystallography Open Database"}, "notes_on_the_results": {"notes": ["Elastic constants in GPa (atoms relaxed under strains of about 1%): C₁₁ = 87.0, C₁₂ = 12.6, C₄₄ = 51.1.", "A polycrystal, by Hill's mean: bulk modulus 37.4 GPa, shear modulus 45.0 GPa, Young's modulus 96.4 GPa, Poisson's ratio 0.07.", "Held at the hybrid's lattice and not its own, and with its atoms relaxed, r²SCAN gives a bulk modulus of 37.5 GPa and a shear modulus of 45.4 GPa."]}, "run_times": {"this_calculation": ["r²SCAN relaxation in a fixed cell for the elastic constants, 3 runs (2 atoms, 10×10×10 k-mesh, 1 step): 1 s each on 4 vCPUs (AMD EPYC), summing to 3 s.", "PBE0 relaxation in a fixed cell for the elastic constants, 2 runs (2 atoms, 6×6×6 k-mesh, 1 step): 2 to 3 s each on 16 vCPUs (AMD EPYC).", "r²SCAN single point for the elastic constants, 4 runs (2 atoms): from 1 s (6×6×6 k-mesh) to 1 s (10×10×10 k-mesh) on 4 vCPUs (AMD EPYC), summing to 4 s.", "Together these used 1.8 vCPU-minutes."]}}